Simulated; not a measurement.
{"formula": "Pt2GaSi", "space_group": "Pmmn", "property": "Bader charges", "method": {"name": "r²SCAN, with Bader's analysis of the density", "program": "our DFT code", "known_error": "In our tests on over 100 crystals, our DFT code's and VASP's mean charges of an element differed by 0.01 e in the median, and by about 0.3 e at most, in perchlorates, where our DFT code's match a calculation with all the electrons."}, "notes": ["A Bader charge is not an oxidation state: in a salt it's usually smaller, and in an alloy it also counts how the atoms share the space.", "Our own script averages the atoms' charges, and gives any maximum of the density on a bond between two like atoms of a non-metal or metalloid to those atoms.", "Electrons between the atoms, as in an electride, count as an atom's unless the density has a maximum there.", "The values leave out spin–orbit coupling."], "structure": {"origin_choice": 2, "cell": {"a": 3.718, "b": 5.375, "c": 6.535}, "sites": [["Pt", "4e", 0.25, 0.001, 0.2281], ["Ga", "2a", 0.25, 0.25, 0.5752], ["Si", "2b", 0.25, 0.75, 0.9119]], "relaxed_in": "r²SCAN", "starting_structure": "a calculated one from the Alexandria database"}, "values": {"mean_charges_e": {"Pt": -1.02, "Ga": 0.75, "Si": 1.28}, "mean_basin_volumes_Å3": {"Pt": 20.9, "Ga": 13.3, "Si": 10.2}}, "ground_state": {"method": "r²SCAN", "program": "our DFT code", "energy_above_hull_meV_per_atom": 62, "magnetic_order": "none"}, "notes_on_the_results": {"notes": ["The remaining notes are on the crystal's structure and ground state.", "The crystal lies 62 meV per atom above another structure of this formula, one built by analogy with a form of Pt₂GeSi, in space group P2_1/m."]}, "run_times": {"this_property": ["Our DFT code, r²SCAN single point with Bader charges (8 atoms, 700 k-points): 49 s on 4 vCPUs (Intel Xeon)."]}}